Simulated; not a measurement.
{"material": "amorphous SiO₂/largely crystalline HfO₂ with an oxide layer of Pr", "family": "dipole layers between amorphous silica and largely crystalline hafnia", "design": {"dopant": "Pr", "codopant": null, "share": 50}, "added_cations_1e14_per_cm2": {"Pr": 7.26}, "method": "Learned potentials made this structure. NEP89 quenched the two films, and PET-MAD relaxed them, and then, with every mass set to 25 u, melted the middle of the stack at 5000 K, held it at 3200 K for 4.5 ps, cooled it to 1400 K in 9 ps and then to 100 K, and relaxed it. r²SCAN in our DFT code at 500 eV (PAW, Γ point, dipole correction) then relaxed it for up to 12 steps, towards 0.12 eV/Å. Atoms tagged 0 stayed where the potentials put them, and those tagged 2 moved as one body. The undoped stacks' and crystalline oxides' values were calculated beforehand in our DFT code, with the same PAW files. A threshold shift is the vacuum step of a blank, which is the same stack with a layer of HfO₂, less this stack's. The learned potential is poor for open 4f shells, so it melted La in place of Pr, and only the DFT relaxation tells the two apart. There Pr is trivalent, with its 4f electrons held in the core, so their levels are left out of the gap.", "check_against_measurements": "This method missed its check: for six elements, differences between mean shifts were 0.32 V off, where 0.25 was allowed and predicting no change gives 0.44. That supports a large change's direction, and not its size. The other quantities are unchecked. No measured shift was compared for Pr.", "limits": "There is no silicon channel, gate metal or fixed charge, and the layer was put at the interface by hand. The potentials have no explicit long-range electrostatics. PET-MAD's energies favour large dipoles more than r²SCAN's do, so it probably exaggerates differences between layers. The slab's free faces can set its gap. The melt's height is fixed by an assumed volume for each oxide, which the added thickness mostly repeats.", "note": "This is one small glass. Its step scatters from glass to glass by 0.6 to 1.2 V, depending on the layer, so only the mean of many is a prediction. A state's shares are as our DFT code divides it among the atoms, and another division would give other shares.", "caution": "Some of these results are doubtful; see the notes after them.", "zero_of_the_shifts": "The blank only adds HfO₂ to HfO₂, which should shift nothing, yet its vacuum step lies 0.26 ± 0.05 V from that of the stack with no layer, for an unknown cause. So the zero of these shifts is unsure by about that much, and those from the blank were mostly more negative than the measured ones.", "threshold_shift_of_all_cells_V": {"mean": -0.682, "standard_error": 0.071, "cells": 128, "mean_from_the_stack_with_no_layer": -0.417}, "r2SCAN": {"vacuum_step_hafnia_less_silica_eV": -1.48, "slab_gap_eV": 4.324, "highest_filled_state_shares": {"O": 0.96, "Si": 0.02, "Hf": 0.0, "Pr": 0.01}, "lowest_empty_state_shares": {"O": 0.4, "Si": 0.0, "Hf": 0.59, "Pr": 0.01}, "threshold_shift_V": 0.377, "largest_force_left_eV_per_angstrom": 0.097, "dopants": {"Pr": {"effective_coordination_number": 5.55, "oxygen_bond_angstrom": 2.421, "share_of_its_oxygens_on_Si": 0.53, "share_of_its_oxygens_on_Hf": 0.53}}, "Si_O_Si_bridges": 41, "oxygens_on_one_Si": 14, "O_O_bonds": 0}, "structure_from_the_learned_potentials": {"cell_angstrom": [10.5, 10.5, 29.0], "elements": "O Si O Si O O Si Si O Si O Si O O O O Si O O O O Si Si O O O Si O O O O O Si O O O O Si O O O O Si O O Si Si Si O O O Si O O Si O O O O O O Si Si O O O O O Si Si Si Si O O O O O Hf O Hf O Hf O O O O Hf O O O Hf O O O Hf Hf O O O O O Hf O O O Hf O O O O O Hf Hf Hf Hf Hf Hf O O Hf O O O O Hf Hf O Hf O O Hf O Hf O O O O Hf Hf Hf O O O O Pr O Pr O O O O Pr O O O O Pr Pr O O O Pr Pr Pr", "tags": "11000111100000111010100001100110101010001001010000001100100111111111110012121112111122121221121111122122122212211212212221221212222211112212121111111111111111111111", "positions_angstrom": [[10.39, 6.005, 17.756], [6.799, 3.685, 10.594], [5.775, 4.204, 5.325], [0.482, 7.724, 5.968], [7.397, 4.171, 7.335], [2.933, 3.769, 9.792], [5.743, 10.229, 10.924], [1.214, 8.738, 12.021], [7.897, 3.376, 11.71], [7.151, 4.893, 5.888], [1.87, 5.605, 8.203], [2.647, 4.184, 8.214], [4.549, 8.046, 6.226], [10.038, 4.964, 7.199], [6.882, 2.599, 9.402], [7.231, 5.144, 9.954], [6.471, 6.5, 9.513], [0.224, 9.252, 5.424], [7.672, 7.612, 9.429], [6.677, 8.81, 7.339], [5.96, 9.061, 12.061], [1.114, 0.074, 5.876], [10.056, 5.0, 5.568], [2.691, 8.866, 8.129], [0.391, 0.531, 7.244], [3.158, 5.136, 12.139], [5.888, 4.833, 15.327], [0.072, 7.45, 7.544], [1.223, 1.496, 5.095], [10.201, 5.852, 9.698], [0.204, 10.008, 11.503], [8.544, 4.627, 5.064], [2.841, 9.514, 9.638], [0.797, 4.043, 5.088], [1.569, 8.835, 16.149], [3.434, 2.932, 5.379], [6.0, 1.048, 11.804], [5.918, 7.465, 6.857], [4.088, 4.281, 7.478], [10.306, 6.548, 5.086], [4.802, 7.101, 13.166], [8.363, 1.619, 7.429], [0.286, 5.98, 8.224], [0.532, 2.039, 11.61], [2.669, 10.062, 5.93], [8.493, 3.367, 14.991], [9.507, 0.617, 8.052], [7.537, 9.067, 8.684], [5.611, 6.534, 8.149], [2.092, 7.518, 5.916], [8.942, 9.605, 8.157], [4.738, 3.371, 6.282], [5.281, 3.89, 11.129], [9.891, 1.105, 9.562], [7.131, 2.637, 7.819], [1.788, 3.089, 7.341], [5.494, 3.71, 16.439], [5.706, 2.26, 7.052], [6.842, 6.506, 5.92], [7.427, 6.84, 12.51], [4.355, 9.931, 10.1], [0.653, 0.802, 10.574], [6.019, 7.445, 12.117], [5.447, 6.897, 10.691], [9.624, 3.499, 13.834], [6.91, 10.096, 9.766], [2.164, 8.48, 10.68], [1.992, 0.425, 9.756], [3.795, 5.842, 13.465], [3.659, 3.804, 11.249], [1.808, 2.898, 5.704], [3.081, 8.616, 6.564], [0.592, 2.963, 18.335], [2.006, 9.008, 23.932], [8.957, 0.133, 20.221], [5.506, 9.005, 23.928], [5.485, 0.059, 20.252], [7.191, 6.452, 19.802], [8.715, 2.511, 19.194], [3.757, 2.608, 23.494], [3.15, 1.87, 15.227], [3.906, 1.416, 19.806], [3.533, 2.958, 18.512], [2.392, 8.003, 19.251], [3.759, 4.077, 22.103], [7.258, 4.076, 22.112], [5.331, 4.166, 18.42], [2.015, 6.564, 23.877], [9.293, 0.742, 17.108], [0.256, 4.08, 22.116], [7.256, 2.603, 23.499], [3.367, 2.582, 12.263], [5.718, 2.628, 19.694], [9.006, 6.564, 23.884], [3.651, 6.547, 19.832], [10.355, 0.989, 18.89], [6.741, 0.508, 17.993], [0.15, 0.89, 14.293], [2.039, 5.54, 20.314], [2.01, 3.756, 23.924], [7.26, 1.351, 21.913], [2.323, 2.58, 16.977], [3.765, 6.606, 21.918], [0.249, 1.354, 21.918], [3.923, 8.534, 17.119], [5.509, 5.195, 22.4], [0.254, 9.326, 22.118], [7.259, 6.604, 21.922], [8.282, 7.704, 18.786], [3.755, 9.326, 22.112], [9.004, 3.755, 23.932], [9.486, 4.224, 18.368], [0.074, 10.224, 15.841], [3.758, 7.857, 23.505], [2.288, 9.582, 18.006], [0.256, 7.859, 23.512], [9.006, 5.196, 22.408], [1.705, 4.091, 15.913], [5.508, 1.312, 23.864], [7.256, 7.856, 23.508], [3.755, 1.351, 21.912], [8.854, 9.259, 15.424], [7.258, 9.323, 22.114], [5.508, 6.562, 23.878], [7.438, 0.102, 16.124], [0.255, 2.608, 23.502], [8.93, 3.898, 16.444], [5.507, 10.44, 22.395], [0.258, 6.606, 21.926], [9.004, 9.007, 23.936], [2.005, 10.443, 22.401], [5.504, 3.754, 23.925], [5.455, 9.307, 18.264], [5.409, 5.302, 20.255], [7.866, 1.823, 14.835], [0.269, 9.47, 18.471], [2.005, 1.316, 23.869], [9.005, 10.443, 22.402], [7.279, 1.279, 19.797], [2.009, 5.196, 22.402], [1.375, 0.819, 17.152], [9.002, 1.313, 23.875], [9.01, 5.393, 20.203], [5.514, 7.761, 19.518], [1.493, 2.737, 13.748], [2.194, 9.271, 13.201], [0.046, 7.437, 19.721], [3.894, 5.586, 18.063], [6.657, 8.807, 16.768], [2.812, 6.528, 14.521], [0.284, 7.478, 12.344], [9.338, 5.839, 11.712], [7.179, 4.247, 14.511], [5.716, 0.137, 14.989], [7.214, 5.104, 18.273], [4.68, 4.655, 14.189], [8.88, 1.431, 12.534], [5.208, 2.044, 13.856], [2.017, 0.515, 19.892], [6.116, 6.318, 15.794], [3.969, 0.283, 18.156], [8.15, 7.108, 16.512], [2.056, 6.228, 16.68], [3.8, 8.955, 14.738]]}, "structure_after_r2SCAN": {"cell_angstrom": [10.5, 10.5, 29.0], "elements": "O Si O Si O O Si Si O Si O Si O O O O Si O O O O Si Si O O O Si O O O O O Si O O O O Si O O O O Si O O Si Si Si O O O Si O O Si O O O O O O Si Si O O O O O Si Si Si Si O O O O O Hf O Hf O Hf O O O O Hf O O O Hf O O O Hf Hf O O O O O Hf O O O Hf O O O O O Hf Hf Hf Hf Hf Hf O O Hf O O O O Hf Hf O Hf O O Hf O Hf O O O O Hf Hf Hf O O O O Pr O Pr O O O O Pr O O O O Pr Pr O O O Pr Pr Pr", "tags": "11000111100000111010100001100110101010001001010000001100100111111111110012121112111122121221121111122122122212211212212221221212222211112212121111111111111111111111", "positions_angstrom": [[10.004, 5.901, 17.463], [6.732, 3.687, 10.56], [5.775, 4.204, 5.325], [0.482, 7.724, 5.968], [7.397, 4.171, 7.335], [2.89, 3.701, 9.752], [5.711, 10.208, 10.919], [1.055, 8.707, 11.946], [7.86, 3.387, 11.633], [7.151, 4.893, 5.888], [1.87, 5.605, 8.203], [2.647, 4.184, 8.214], [4.549, 8.046, 6.226], [10.038, 4.964, 7.199], [6.832, 2.587, 9.387], [7.188, 5.148, 9.947], [6.455, 6.517, 9.513], [0.224, 9.252, 5.424], [7.663, 7.614, 9.432], [6.677, 8.81, 7.339], [5.959, 9.043, 12.051], [1.114, 0.074, 5.876], [10.056, 5.0, 5.568], [2.691, 8.866, 8.129], [0.391, 0.531, 7.244], [3.063, 5.178, 11.97], [5.688, 4.7, 15.142], [0.072, 7.45, 7.544], [1.223, 1.496, 5.095], [10.186, 5.822, 9.683], [0.049, 9.956, 11.378], [8.544, 4.627, 5.064], [2.793, 9.485, 9.647], [0.797, 4.043, 5.088], [1.235, 8.685, 15.943], [3.434, 2.932, 5.379], [5.986, 1.037, 11.781], [5.918, 7.465, 6.857], [4.088, 4.281, 7.478], [10.306, 6.548, 5.086], [4.693, 7.097, 13.112], [8.363, 1.619, 7.429], [0.286, 5.98, 8.224], [0.449, 2.011, 11.541], [2.669, 10.062, 5.93], [8.234, 3.234, 14.749], [9.507, 0.617, 8.052], [7.537, 9.067, 8.684], [5.611, 6.534, 8.149], [2.092, 7.518, 5.916], [8.942, 9.605, 8.157], [4.738, 3.371, 6.282], [5.215, 3.866, 11.096], [9.835, 1.133, 9.543], [7.131, 2.637, 7.819], [1.788, 3.089, 7.341], [5.276, 3.509, 16.181], [5.706, 2.26, 7.052], [6.842, 6.506, 5.92], [7.348, 6.786, 12.545], [4.303, 9.899, 10.142], [0.59, 0.771, 10.534], [5.969, 7.427, 12.119], [5.418, 6.905, 10.676], [9.439, 3.455, 13.689], [6.88, 10.089, 9.759], [2.071, 8.443, 10.65], [1.947, 0.398, 9.755], [3.638, 5.852, 13.331], [3.589, 3.797, 11.203], [1.808, 2.898, 5.704], [3.081, 8.616, 6.564], [0.223, 2.809, 18.099], [1.63, 8.808, 23.645], [8.585, -0.047, 19.951], [5.13, 8.806, 23.64], [5.144, -0.132, 19.979], [6.811, 6.278, 19.527], [8.362, 2.358, 18.954], [3.381, 2.408, 23.207], [2.862, 1.774, 15.093], [3.575, 1.233, 19.536], [3.198, 2.785, 18.267], [1.958, 7.668, 18.81], [3.383, 3.878, 21.816], [6.882, 3.877, 21.825], [4.996, 3.972, 18.152], [1.639, 6.365, 23.589], [8.974, 0.59, 16.863], [-0.12, 3.881, 21.828], [6.88, 2.404, 23.211], [3.252, 2.598, 12.218], [5.371, 2.443, 19.426], [8.63, 6.364, 23.596], [3.275, 6.322, 19.541], [10.0, 0.822, 18.659], [6.41, 0.35, 17.73], [-0.126, 0.841, 14.098], [1.673, 5.309, 20.034], [1.634, 3.557, 23.636], [6.884, 1.152, 21.625], [1.931, 2.49, 16.783], [3.389, 6.406, 21.63], [-0.127, 1.155, 21.63], [3.604, 8.351, 16.893], [5.133, 4.995, 22.113], [-0.122, 9.126, 21.831], [6.883, 6.404, 21.634], [7.904, 7.578, 18.578], [3.379, 9.126, 21.824], [8.628, 3.555, 23.644], [9.114, 4.075, 18.131], [-0.21, 10.115, 15.587], [3.382, 7.657, 23.217], [1.935, 9.42, 17.784], [-0.12, 7.66, 23.224], [8.63, 4.996, 22.12], [1.39, 4.022, 15.702], [5.132, 1.112, 23.577], [6.88, 7.656, 23.221], [3.379, 1.151, 21.625], [8.588, 9.106, 15.187], [6.882, 9.124, 21.826], [5.132, 6.362, 23.59], [7.146, -0.058, 15.888], [-0.121, 2.408, 23.215], [8.573, 3.75, 16.225], [5.131, 10.24, 22.108], [-0.118, 6.407, 21.639], [8.628, 8.808, 23.649], [1.629, 10.244, 22.113], [5.128, 3.554, 23.637], [5.141, 9.124, 18.009], [5.029, 5.101, 19.969], [7.626, 1.686, 14.561], [-0.08, 9.326, 18.264], [1.629, 1.116, 23.581], [8.629, 10.244, 22.114], [6.934, 1.112, 19.523], [1.633, 4.997, 22.114], [1.052, 0.671, 16.934], [8.626, 1.113, 23.588], [8.656, 5.236, 19.932], [5.126, 7.568, 19.258], [1.296, 2.672, 13.611], [1.98, 9.339, 13.112], [-0.333, 7.247, 19.444], [3.548, 5.38, 17.767], [6.346, 8.663, 16.501], [2.606, 6.536, 14.329], [0.141, 7.446, 12.312], [9.232, 5.74, 11.67], [6.896, 4.069, 14.238], [5.4, 0.028, 14.814], [6.882, 4.907, 18.051], [4.438, 4.621, 14.057], [8.713, 1.346, 12.334], [4.992, 2.016, 13.802], [1.693, 0.297, 19.658], [5.966, 6.15, 15.652], [3.645, 0.083, 17.915], [7.957, 7.028, 16.296], [1.742, 6.199, 16.451], [3.608, 8.886, 14.596]]}, "notes_on_the_results": {"known_limit": "Where our DFT code holds a lanthanide's 4f shell in the core, it uses pslibrary's PAW files with an added f projector. That projector was set by agreement with VASP, so a repeat in VASP isn't wholly independent. "}, "run_times": ["melt and quench of 2 cells with the learned potential PET-MAD, 64 runs (164 atoms): 1,977 to 4,476 s each on 4 vCPUs (AMD EPYC, Intel Xeon).", "r²SCAN relaxation in our DFT code, 128 runs (164 atoms): 141 to 1,120 s each on 16 vCPUs (AMD EPYC, Intel Xeon).", "HSE06 single point in our DFT code, 4 runs (164 atoms): 504 to 854 s each on 16 vCPUs (AMD EPYC, Intel Xeon)."]}